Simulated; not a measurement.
{"what": "The passage of one Nb atom through graphene with a six-atom hole (one ring).", "series": ["Metals through graphene with a six-atom hole (one ring) (the metal changes)", "Nb through openings in graphene (the opening changes)", "Nb through sheets with a six-atom hole (one ring) (the sheet changes)"], "method": "Plane-wave PAW DFT in our DFT code, with a smooth cutoff about 390 eV, Gaussian smearing of 0.05 eV, a dipole correction and a search for lower electronic states at each minimum and top. Structures, and every value that names no other method, are from r²SCAN+rVV10 on a shifted 2×2 k-mesh, at its own lattice constant. The values of HSE06+rVV10, rev-vdW-DF2, RPBE are single points at those structures, and not their own minima or saddles. HSE06's rVV10 has our DFT code's own fitted damping. RPBE has no dispersion. Each value under energies includes the change that r²SCAN+rVV10 gave on a shifted 4×4 k-mesh. The periodic cell is neutral, with one guest, and the sheet free-standing, with no substrate, metal film or field. Energies are static, with no zero-point or thermal terms, and with collinear spin and no spin–orbit coupling.", "search": "The learned potential PET-MAD-S 1.6 proposed the structures: it dropped the atom on up to ten spots of each face (or of one, where they're alike) and put it at 16 random places in the sheet, all within 3.4 Å of the defect's middle. The minima and tops given here were then relaxed in r²SCAN+rVV10, with every atom free and the cell fixed, the tops by a climbing elastic band. The atom was also dropped into the widest channel in r²SCAN+rVV10 itself. The path is the lowest over all those hops, which may be joined through copies by symmetry. Hops that looked far lower than the highest weren't climbed. No path was tried on which the atom stays behind in place of one of the sheet's, so a lower route may exist. The landings and the path were chosen on the coarser k-mesh. In choosing the deepest minimum, one more within 0.15 eV of the lowest was also compared on the finer one.", "lab_check": "The barriers are unchecked, as we found no measured one for a metal's passage through a known opening. Against related measurements, mostly on supported sheets or bulk crystals, r²SCAN+rVV10 missed two of our marks. Taking a top under the free atom's energy plus 0.3 eV as passable, it gave 4 of 5 reported outcomes (3 of them inferred with DFT's help), but not the only one that was blocked, Au at bilayer silica. For K on graphene it gave a binding 46% (0.46 eV) stronger, and a height just over 7% lower, than those on graphite, against marks of 25% and 7%. It met our marks on 6 bond lengths in graphene's holes (1.2% off on average; 4 are EXAFS fits of N-doped carbon powders) and on adatoms' sites and magnetism (5 of 6 right, but not Co's site).", "known_errors": "The search can miss a lower path or minimum. A second one, with other random starts and twice the effort, moved 5 of 58 random cases' barriers by over 0.1 eV: one down by 0.4 eV (53%), and four up by 8 to 14%. Another learned potential led DFT to a barrier over 0.1 eV lower in 2 of 27 (by 4 to 5%), and to such a deeper minimum in 1 of 28 (by 7% of its binding). Cells about twice as large moved 10 barriers by 0.05 eV on average (1.5% of their mean, but 45% of the smallest), and their binding energies by up to 7%, though the cases that depend most on the k-mesh weren't among them. In 4 cases VASP, on the same structures, differed by up to 0.02 eV in the barrier (at most 8%) and up to 0.13 eV in the binding energy (29% of that one).", "definitions": "A minimum counts if the guest has pulled none of the sheet's atoms from its place and lies within 4.2 Å of the defect's axis, or else only where no other was found. A landing is the lowest such one that an atom dropped from that side relaxed into, which can lie within the sheet, or at which the proposed paths stopped at over 0.5 Å from the middle on that side, if the way from there has the same top. A barrier is the path's top over that landing, so it leaves out the energy to get away again afterwards. The binding energy is the free atom's and the empty sheet's, less that of the deepest minimum that counts, which needn't lie on the path. A height is over the sheet's middle plane, as that lies about the atom. The solid metal is bcc Nb.", "empty_sheet": {"cell": "C66", "unstrained_lattice_constant_A": 2.455, "faces_are_alike": true, "widest_straight_channel_radius_to_the_nuclei_A": 2.92, "buckling_A": 0.0, "cell_moment_muB": {"r²SCAN+rVV10": 0.0, "HSE06+rVV10": 0.0, "rev-vdW-DF2": 0.0, "RPBE": 0.0}, "work_function_of_the_upper_face_eV": 4.36, "about": "This is the lowest form that was found from starts near the plain cut. One whose atoms have hopped to other sites could be lower.", "largest_move_as_the_opening_relaxed_A": 0.09}, "free_atom_moment_muB": {"r²SCAN+rVV10": 5.0, "HSE06+rVV10": 5.0, "rev-vdW-DF2": 5.0, "RPBE": 5.0}, "outcome": "From above the atom relaxes as far as it does from below, so no barrier was found on the way in. What holds it back is the depth of its minimum. In r²SCAN+rVV10 the opening holds the atom 7.8 eV more tightly than the perfect sheet does, so getting away costs more than passing.", "energies": {"barrier_from_above_eV": {"r²SCAN+rVV10": 0.0}, "binding_energy_eV": {"r²SCAN+rVV10": 9.0, "HSE06+rVV10": 9.12, "rev-vdW-DF2": 10.29, "RPBE": 9.38}, "deepest_minimum_over_the_solid_metal_eV": {"r²SCAN+rVV10": -2.24}, "deepest_minimum_over_an_adatom_on_the_perfect_sheet_eV": {"r²SCAN+rVV10": -7.75, "HSE06+rVV10": -7.92, "rev-vdW-DF2": -8.82, "RPBE": -8.65}}, "agreement": {"binding_energy": "The 4 functionals span 1.29 eV (14% of r²SCAN+rVV10's value), and agree on the sign."}, "landing_from_above": {"height_A": 0.0, "nearest_neighbours_A": {"C": [2.21, 2.23]}, "guest_hirshfeld_moment_muB": 1.58, "guest_bader_charge_e": 1.62, "largest_move_of_a_sheet_atom_A": 0.22, "cell_moment_muB": {"r²SCAN+rVV10": 1.0, "HSE06+rVV10": 1.0, "rev-vdW-DF2": 1.0, "RPBE": 1.0}, "about_the_moments": "On the finer k-mesh r²SCAN+rVV10 gives the cell 1.32 μB, so these moments, and the splitting of any levels, come partly from the coarser one.", "work_function_of_the_upper_face_eV": 4.85}, "structures": {"about": "Cartesian positions in Å, from r²SCAN+rVV10, of the guest and of 24 of the sheet's atoms about its way.", "cell": [[14.728, 0.0, 0.0], [-7.364, 12.755, 0.0], [0.0, 0.0, 14.0]], "empty": ["C -1.22 3.55 0.00", "C 0.00 2.92 0.00", "C -1.23 4.97 0.00", "C 2.46 -2.83 0.00", "C 2.53 -1.46 0.00", "C 2.53 1.46 0.00", "C 3.68 0.71 0.00", "C 1.22 3.55 0.00", "C 2.46 2.83 0.00", "C 3.68 -0.71 0.00", "C -3.69 -3.55 0.00", "C -4.92 -1.42 0.00", "C -4.92 1.42 0.00", "C -3.68 0.71 0.00", "C -1.23 -4.97 0.00", "C -2.46 -2.83 0.00", "C -1.22 -3.55 0.00", "C -3.68 -0.71 0.00", "C -2.53 -1.46 0.00", "C -2.53 1.46 0.00", "C -3.69 3.55 0.00", "C -2.46 2.83 0.00", "C 0.00 -2.92 0.00", "C 1.22 -3.55 0.00"], "landing_from_above": ["Nb -0.65 0.02 0.01", "C -1.21 3.48 0.01", "C -0.02 2.70 0.01", "C -1.22 4.91 0.01", "C 2.44 -2.81 0.00", "C 2.53 -1.44 -0.01", "C 2.53 1.44 -0.02", "C 3.69 0.71 -0.02", "C 1.18 3.48 0.00", "C 2.44 2.81 -0.01", "C 3.69 -0.71 -0.02", "C -3.67 -3.51 0.00", "C -4.92 -1.42 0.00", "C -4.92 1.42 0.00", "C -3.69 0.71 0.00", "C -1.22 -4.91 0.01", "C -2.45 -2.76 0.01", "C -1.21 -3.48 0.01", "C -3.69 -0.71 0.00", "C -2.42 -1.33 0.01", "C -2.43 1.34 0.01", "C -3.67 3.51 0.01", "C -2.45 2.77 0.01", "C -0.02 -2.71 0.01", "C 1.18 -3.48 0.01"]}, "run_times": ["relaxation with r²SCAN+rVV10 in our DFT code (2 atoms): 4 s on 8 vCPUs (AMD EPYC).", "starting structures, relaxed by the learned potential PET-MAD-S 1.6 (66 atoms): 50 s on 4 vCPUs (AMD EPYC).", "r²SCAN+rVV10 relaxations in our DFT code, with searches for lower electronic states, 22 runs (66 to 67 atoms): 136 to 1,083 s each on 16 vCPUs (AMD EPYC, Intel Xeon).", "a search for resting places and paths, by the learned potential PET-MAD-S 1.6 (67 atoms): 83 s on 8 vCPUs (Intel Xeon).", "single points in our DFT code, with searches for lower electronic states, by r²SCAN+rVV10, rev-vdW-DF2, RPBE, 4 runs (1 to 67 atoms): 84 to 714 s each on 16 vCPUs (AMD EPYC, Intel Xeon, Intel Xeon 6975P-C).", "HSE06+rVV10 single point in our DFT code, started from r²SCAN+rVV10's, with searches for lower electronic states (67 atoms): 36 s on one H100.", "HSE06+rVV10 single point in our DFT code, started from r²SCAN+rVV10's, with searches for lower electronic states, 2 runs (1 to 66 atoms): 17 to 26 s each on one H200.", "r²SCAN+rVV10 relaxation of the solid metal in our DFT code (1 atoms): 16 s on 8 vCPUs (AMD EPYC)."]}